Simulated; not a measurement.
{"formula": "BaZn3Ga4", "space_group": "P4/mmm", "property": "plasma frequency and Fermi velocity", "method": {"name": "r²SCAN", "program": "The DFT code and BoltzTraP2 26.3.1", "known_error": "In our tests on 28 metals, its plasma frequencies missed the measured ones by 13% in the median and were mostly too high, most of all in the magnets Fe and FeSn, at 1.7 and 2.6 times the measured."}, "notes": ["BoltzTraP2 interpolated the bands from 792 irreducible k-points. The sums over the Fermi surface are at 300 K, without spin–orbit coupling. The plasma frequency is Drude's, unscreened. All electrons are taken to have one mean free path λ, which isn't calculated. Correlations that make electrons heavier are left out."], "structure": {"cell": {"a": 4.445, "c": 8.171}, "sites": [["Ba", "1a", 0, 0, 0], ["Zn", "1b", 0, 0, 0.5], ["Zn", "2h", 0.5, 0.5, 0.1581], ["Ga", "4i", 0, 0.5, 0.3311]], "relaxed_in": "r²SCAN", "starting_structure": "a calculated one from the Alexandria database"}, "values": {"plasma_frequency_eV": 5.59, "rms_fermi_velocity_1e5_m_per_s": 8.14, "resistivity_times_mean_free_path_1e-16_ohm_m2": 14.2, "lowest_plasma_frequency_eV": 3.18, "highest_plasma_frequency_eV": 6.46, "resistivity_times_mean_free_path_along_best_axis_1e-16_ohm_m2": 10.8, "resistivity_times_mean_free_path_along_worst_axis_1e-16_ohm_m2": 38.0}, "ground_state": {"method": "r²SCAN", "program": "dft", "energy_above_hull_meV_per_atom": 87, "magnetic_order": "none"}, "notes_on_the_results": {"notes": ["The plasma frequency is 6.46 eV in the ab plane and 3.18 along c, with a root mean square of 5.59. On their own k-mesh, these sums have 0.36 states per eV and atom at the Fermi level.", "The resistivity times λ is 10.8 × 10⁻¹⁶ Ω m² in the ab plane and 38.0 along c, with a harmonic mean of 14.2."]}, "run_times": {"this_property": ["r²SCAN single point with band energies, 2 runs (8 atoms, 294 k-points): 20 s (bands at 60 k-points) and 21 s (bands at 135 k-points) on 4 vCPUs (Intel Xeon).", "r²SCAN single point with band energies, 5 runs (8 atoms, 294 k-points): from 7 s (bands at 320 k-points) to 16 s (bands at 792 k-points) on 16 vCPUs, summing to 47 s.", "BoltzTraP2, band interpolation and Boltzmann transport, 4 runs (8 atoms): from 8 s (4 bands, 60 irreducible k-points) to 17 s (5 bands, 792 irreducible k-points) on 4 vCPUs (Intel Xeon), summing to 53 s.", "Together these used 19 vCPU-minutes."]}}